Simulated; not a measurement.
{"formula": "MoSBr", "space_group": "F-43m", "property": "piezoelectric response", "method": {"name": "r²SCAN, from the Berry phases and stresses of strained cells, the Born charges and the vibrations at Γ, at 0 K", "program": "dft", "known_error": "In our tests of r²SCAN on three crystals like wurtzite, d₃₃ was 2 to 20% from the measured one, and a soft crystal's coefficients, or those whose electrons' and atoms' parts largely cancel, can be much further off."}, "notes": ["The coefficients are the independent ones of one domain, in Voigt's notation, with x along a and y in the plane of a and b. e is for a held strain, and d for a free crystal. Both change sign in the inverted crystal."], "structure": {"cell": {"a": 10.027}, "sites": [["Mo", "16e", 0.0976, 0.0976, 0.0976], ["S", "16e", 0.8689, 0.8689, 0.8689], ["Br", "16e", 0.3718, 0.3718, 0.3718]], "relaxed_in": "r²SCAN", "starting_structure": "a calculated one from the Materials Project"}, "values": {"largest_longitudinal_e_C_per_m2": 0.18, "largest_longitudinal_d_pC_per_N": 2.1, "largest_shear_d_pC_per_N": 3.6, "size_of_hydrostatic_d_pC_per_N": 0.0, "largest_longitudinal_g_mV_m_per_N": 28.0, "largest_thickness_coupling_k2_percent": 0.4, "largest_shear_thickness_coupling_k2_percent": 0.8, "largest_clamped_film_e31f_C_per_m2": 0.16, "largest_harvesting_figure_GPa": 0.34, "e_C_per_m2": {"e14": -0.16}, "d_pC_per_N": {"d14": -3.6}, "elastic_constants_GPa": {"C11": 95.4, "C12": 39.9, "C44": 44.0}}, "ground_state": {"method": "r²SCAN", "program": "dft", "energy_above_hull_meV_per_atom": 0, "magnetic_order": "none"}, "notes_on_the_results": {"notes": ["The longitudinal e is largest in size along [111], at −0.18 C/m². Of that, −0.07 comes from the electrons with the atoms held, and −0.11 from the atoms' shifts, to which the vibration at 237 cm⁻¹ (84% Mo and 15% S, by kinetic energy) gives −0.12.", "A plate's most nearly longitudinal thickness vibration has a coupling k² of up to 0.4%, with the plate's normal along [111]. Along it, the static permittivity with the cell held is 8.2, and the stiffness against stretching is 117 GPa. A shear thickness vibration's k² is up to 0.8%, with the normal along [110]. Its motion is along (x, y, z) = (0.00, 0.00, 1.00), with an e of 0.16 C/m² in size and a stiffness at zero field of 44.0 GPa. The static permittivity along that normal is 8.2.", "In a film that its substrate holds in the plane, the transverse coefficient e₃₁,f, which is the charge on its faces for a stretch in the plane, is up to 0.16 C/m² in size, with the film's normal along [001]. With that normal, e₃₁,f is −0.16 C/m² for a stretch along (x, y, z) = (0.71, 0.71, 0.00), against +0.16 for one across that. Of the −0.16, −0.06 comes from the electrons with the atoms held, and −0.10 from the atoms' shifts, to which the vibration at 237 cm⁻¹ (84% Mo and 15% S, by kinetic energy) gives −0.10. The harvesting figure e₃₁,f²/ε is up to 0.34 GPa, with the normal along [001], where the film's relative permittivity is 8.2.", "In size, the largest longitudinal d is 2.1 pC/N, along [111]. The largest voltage coefficient g of a plate with electrodes on its faces, which is d over the free crystal's permittivity, both along its normal, is 28.0 mV m/N, along [111]. The largest shear coefficient of any cut is 3.6 pC/N in size, with the field along [001], and the shear in the plane normal to the field. The crystal isn't polar, so an equal pressure on all sides gives no polarisation.", "The remaining notes are on the crystal's structure and ground state.", "At its size, the gap in r²SCAN is typically 20 to 40% too narrow, by our tests, and can be under half the real one."]}, "run_times": {"this_property": ["r²SCAN DFPT Γ-point phonons, permittivity and Born charges with their ground state (12 atoms, 5×5×5 k-mesh, further k-points of its own for the field's response): 36 s on 16 vCPUs (AMD EPYC).", "r²SCAN single point with Berry-phase polarisation, 3 runs (12 atoms, 5×5×5 k-mesh): 11 to 21 s each on 4 vCPUs (AMD EPYC), summing to 53 s.", "Together these used 13 vCPU-minutes."]}}